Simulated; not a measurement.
{"formula": "Cs2ZrAs2O6", "space_group": "P-3m1", "property": "Bader charges", "method": {"name": "r²SCAN, with Bader's analysis of the density", "program": "our DFT code", "known_error": "In our tests on over 100 crystals, our DFT code's and VASP's mean charges of an element differed by 0.01 e in the median, and by about 0.3 e at most, in perchlorates, where our DFT code's match a calculation with all the electrons."}, "notes": ["A Bader charge is not an oxidation state: in a salt it's usually smaller, and in an alloy it also counts how the atoms share the space.", "Our own script averages the atoms' charges, and gives any maximum of the density on a bond between two like atoms of a non-metal or metalloid to those atoms.", "The remaining notes are on the crystal's structure and ground state.", "The gap in r²SCAN is typically 20 to 30% too narrow, by our tests."], "values": {"mean_charges_e": {"Cs": 0.86, "Zr": 2.71, "As": 1.69, "O": -1.3}, "mean_basin_volumes_Å3": {"Cs": 33.3, "Zr": 10.3, "As": 13.9, "O": 15.9}}, "structure": {"cell": {"a": 5.729, "c": 7.246}, "sites": [["Cs", "2d", "1/3", "2/3", 0.3922], ["Zr", "1a", 0, 0, 0], ["As", "2d", "1/3", "2/3", 0.9323], ["O", "6i", 0.1727, 0.8273, 0.8229]], "relaxed_in": "r²SCAN", "starting_structure": "a calculated one, made by putting other elements into a structure from the Materials Project or the Crystallography Open Database and relaxing it with the learned potential PET-OMat"}, "ground_state": {"method": "r²SCAN", "program": "our DFT code", "energy_above_hull_meV_per_atom": 28, "magnetic_order": "none"}, "notes_on_the_results": {"notes": ["The basins leave out 3% of the cell, where the density is under 0.001 electrons per bohr³."]}, "run_times": {"this_property": ["Our DFT code, r²SCAN single point with Bader charges (11 atoms, 240 k-points): 19 s on 4 vCPUs (Intel Xeon)."]}}